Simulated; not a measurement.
{"formula": "Mg2Ge", "space_group": "Fm-3m", "property": "Seebeck coefficient against doping and temperature", "of": {"carriers": "holes"}, "method": {"name": "Boltzmann equation at a constant relaxation time, on r²SCAN's bands with spin–orbit coupling", "program": "The DFT code and BoltzTraP2 26.3.1", "known_error": "In our tests on 18 doped crystals with gaps under 1 eV in r²SCAN, it missed 76 measured coefficients by 24 μV/K in the median, and nine in ten by under 100."}, "notes": ["BoltzTraP2 interpolated the bands from 198 k-points that symmetry leaves distinct, and misses further points near the edges by about 1 meV.", "The undoped values hang on the gap, and the coefficient above all on the assumption that electrons and holes have the same relaxation time. At 300 K they hold only for a perfect crystal, since a real one's defects can outnumber so few carriers.", "Each mass is that of one parabolic band with as many holes and the same conductivity or Seebeck coefficient. Those are of the holes alone, and count the undoped crystal's own among them.", "While one sign of carrier conducts, the coefficient depends on how the relaxation time changes with energy, and not on its length. The second set of values has scattering in proportion to the density of states, which in doped crystals missed measurements by more, nearly always falling short, and sometimes had the wrong sign.", "Doping only moves the Fermi level in the static crystal's bands, which is crude at 10²¹ per cm³. Phonon drag and polarons are left out, and whether the crystal can be so doped or so heated isn't calculated."], "caution": "Some of these results are doubtful; see the notes after them.", "values": {"net_doping_per_cm3": [1e+18, 1e+19, 1e+20, 1e+21], "seebeck_coefficient_microvolt_per_K": {"300 K": [502, 310, 149, 46], "600 K": [93, 393, 235, 88], "900 K": [-23, 140, 280, 124]}, "seebeck_coefficient_with_scattering_by_density_of_states_microvolt_per_K": {"300 K": [406, 220, 88, 28], "600 K": [-147, 274, 165, 56], "900 K": [-171, -70, 196, 81]}, "conductivity_over_relaxation_time_1e18_per_ohm_m_s": {"300 K": [0.063, 0.63, 6.2, 59], "600 K": [0.21, 0.64, 6.1, 59], "900 K": [1.4, 1.4, 6.1, 58]}, "undoped_seebeck_coefficient_microvolt_per_K": {"300 K": -166, "600 K": -71, "900 K": -42}, "undoped_seebeck_coefficient_with_scattering_by_density_of_states_microvolt_per_K": {"300 K": -384, "600 K": -246, "900 K": -180}, "undoped_conductivity_over_relaxation_time_1e18_per_ohm_m_s": {"300 K": 0.0018, "600 K": 0.21, "900 K": 1.4}, "undoped_carriers_of_each_sign_per_cm3": {"300 K": 1.1e+16, "600 K": 1.3e+18, "900 K": 9.1e+18}, "fermi_level_below_the_valence_band_top_eV": {"300 K": [-0.08, -0.01, 0.07, 0.27], "600 K": [-0.19, -0.1, 0.03, 0.26], "900 K": [-0.22, -0.18, -0.02, 0.25]}, "conductivity_mass_in_electron_masses": {"300 K": [0.45, 0.45, 0.46, 0.48], "600 K": [0.46, 0.46, 0.46, 0.48], "900 K": [0.47, 0.47, 0.47, 0.48]}, "seebeck_mass_in_electron_masses": {"300 K": [1.1, 1.1, 1.3, 1.6], "600 K": [1.3, 1.3, 1.4, 1.6], "900 K": [1.4, 1.4, 1.5, 1.6]}, "highest_power_factor_over_relaxation_time_1e10_W_per_m_K2_s": {"300 K": 15, "600 K": 47, "900 K": 89}, "doping_at_that_power_factor_per_cm3": {"300 K": 2e+20, "600 K": 6e+20, "900 K": 1e+21}, "seebeck_coefficient_at_that_power_factor_microvolt_per_K": {"300 K": 101, "600 K": 116, "900 K": 124}, "gap_of_these_bands_eV": 0.37}, "structure": {"cell": {"a": 6.367}, "sites": [["Mg", "8c", 0.25, 0.25, 0.25], ["Ge", "4a", 0, 0, 0]], "relaxed_in": "r²SCAN", "starting_structure": "a measured one from the Crystallography Open Database"}, "ground_state": {"method": "r²SCAN", "program": "dft", "energy_above_hull_meV_per_atom": 0, "magnetic_order": "none"}, "notes_on_the_results": {"notes": ["The undoped crystal's own electrons and holes change the coefficient by 10 μV/K or more up to 10¹⁹ per cm³ at 600 K and up to 10²⁰ at 900 K, and the second set's often at heavier doping and lower temperature too. Those values, of which some even have their sign reversed, hang on the gap, and on giving electrons and holes the same relaxation time. r²SCAN usually makes a gap too narrow. HSE06 gives these bands a gap of 0.44 eV.", "The bands have a gap of 0.37 eV, against a gap of 0.44 eV without spin–orbit coupling.", "Within 0.3 eV of their top, the valence bands have maxima at Γ (one valley, shared by 2 bands) and at Γ (one valley, 0.19 eV lower).", "The highest power factor is sought among the dopings of 10¹⁷ to 10²¹ per cm³ that give the coefficient the carriers' own sign, and leave the Fermi level within 0.5 eV of the gap. At 900 K it is still rising at one of those limits.", "The remaining notes are on the crystal's structure and ground state.", "In r²SCAN, a gap as narrow as this crystal's is often half the real one, or less."]}, "run_times": {"this_property": ["r²SCAN+SOC single point with band energies, 4 runs (3 atoms, 7×7×7 k-mesh): from 5 s (bands at 15 k-points) to 12 s (bands at 96 k-points) on 4 vCPUs (AMD EPYC), summing to 35 s.", "BoltzTraP2, band interpolation and Boltzmann transport (3 atoms, 5 bands, 198 irreducible k-points): 13 s on 4 vCPUs (AMD EPYC).", "BoltzTraP2, band interpolation and search for valleys (3 atoms, 5 bands, 198 irreducible k-points): 11 s on 4 vCPUs (AMD EPYC).", "Together these used 3.9 vCPU-minutes."]}}